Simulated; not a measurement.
{"formula": "K7Ta(SO4)6", "space_group": "R-3", "property": "lattice thermal conductivity", "of": {"temperature_K": 600}, "method": {"name": "the phonons' Boltzmann equation with three-phonon, four-phonon and isotope scattering, and wave-like tunnelling between branches, on forces from r²SCAN", "program": "The DFT code, phono3py 4.13 and FourPhonon 1.3, with our own scripts for the force constants", "known_error": "In our tests near 300 K, some in PBEsol, crystals that were too anharmonic for this method or had imaginary modes came out at 0.3 to 4 times the measured value."}, "notes": ["An element's sites are numbered in the order in which the structure lists them.", "Wavevectors q are in the reciprocal axes of the conventional cell. After ≡ comes the shortest equivalent one.", "The values leave out spin–orbit coupling.", "The remaining notes are on the crystal's structure and ground state.", "In a wide-gap oxide of Ti, V, Nb, Ta, Mo or W, the gap in r²SCAN is typically 0 to 15% below the measured edge of absorption, by our tests.", "With spin–orbit coupling a gap in r²SCAN is usually too narrow, so it needn't be nearer the real one than the gap without."], "caution": "Some of these results are doubtful; see the notes after them.", "structure": {"cell": {"a": 15.257, "c": 9.233}, "sites": [["K", "3a", 0, 0, 0], ["K", "18f", 0.0639, 0.2834, 0.1149], ["Ta", "3b", 0, 0, 0.5], ["S", "18f", 0.0335, 0.1914, 0.7243], ["O", "18f", -0.0109, 0.1528, 0.8671], ["O", "18f", -0.0044, 0.7385, 0.3352], ["O", "18f", 0.0153, 0.9028, 0.3779], ["O", "18f", 0.1028, 0.5784, 0.389]], "relaxed_in": "r²SCAN", "starting_structure": "a measured one from the Crystallography Open Database"}, "values": {"conductivity_W_per_m_K": null}, "ground_state": {"method": "r²SCAN", "program": "dft", "energy_above_hull_meV_per_atom": 0, "magnetic_order": "none"}, "notes_on_the_results": {"notes": ["The conductivity isn't settled, since at 600 K the calculated widths of its phonons are on average 64.3% of their frequencies, counting none as over 100%, and we trust this perturbation theory only up to 8%. Without four-phonon scattering, whose calculated rates are unsure once they are so high, the mean width would be 22.1%. The fitted force constants give no imaginary phonon.", "The solution itself came to 2.04 W/(m K), as a mean over directions. That and the figures below may be far off, and count as no values. In our tests, crystals that were too anharmonic mostly came out at 0.4 to 0.9 times their measured conductivities, but CuI at 4 times. The force constants were fitted to the forces in 48 randomly displaced supercells, with Born charges found by perturbation theory with r²SCAN.", "By direction, the solution came to 2.18 W/(m K) in the plane of a and b, and 1.77 along c.", "The heat capacity is 2.21 MJ/(m³ K). In displacements as large as classical thermal motion's, the cubic forces are 19% of the harmonic ones. The strongest bonds set that figure, which says little of a loosely held atom. Over all the modes, most of which carry little heat, the phonons' widths are on average 64.3% of their frequencies, and would be 22.1% without four-phonon scattering. Four-phonon collisions make 64% of the scattering of those that carry the heat.", "Half of the heat is carried by phonons below 294 cm⁻¹, and nine tenths below 865, in a spectrum that reaches 1265 and whose widest gap runs from 662 to 825. Half is carried by free paths of over 0.07 nm, in modes that hold 5.6% of the heat capacity. Half is carried by phonons that are faster than 0.85 km/s, and half by those that live longer than 0.07 ps. These medians follow whichever modes still carry the heat, so more scattering can raise them.", "By frequency, in steps of 100 cm⁻¹ from zero, the shares of the heat are 18, 15, 19, 1, 9, 3, 14, 0 and 19%, with 2% above 900. By branch, counted from the lowest at each wavevector, the first 6 carry 0, 1, 1, 2, 3 and 1%, and the other 108 together 93%.", "These are the 8 modes with the largest shares of the heat on this mesh of 135 wavevectors, each with its number of equivalent wavevectors, its frequency, speed and lifetime, and their joint share: branch 5 at q = (1/3, 0, 0), ×6, 34 cm⁻¹, 3.3 km/s, 0.03 ps, 2.2%; branch 60 at q = (0, 2/3, 2/5), ×6, 285 cm⁻¹, 1.3 km/s, 0.16 ps, 1.2%; branch 93 at q = (0, 1/3, 3/5), ×6, 861 cm⁻¹, 2.1 km/s, 0.08 ps, 1.2%; branch 60 at q = (2/3, −1/3, 2/5), ×6, 290 cm⁻¹, 1.1 km/s, 0.19 ps, 1.1%; branch 60 at q = (0, 2/3, 1/5), ×6, 292 cm⁻¹, 1.4 km/s, 0.11 ps, 0.9%; branch 60 at q = (1/3, 2/3, 1/5), ×6, 292 cm⁻¹, 1.2 km/s, 0.13 ps, 0.9%; branch 60 at q = (0, 1/3, 2/5), ×6, 295 cm⁻¹, 1.3 km/s, 0.11 ps, 0.8%; branch 60 at q = (1/3, 2/3, 2/5), ×6, 284 cm⁻¹, 1.1 km/s, 0.14 ps, 0.8%. The modes nearest Γ also stand for the longer waves that the mesh misses, so their shares, and those of the lowest frequencies, depend on the mesh. The four-phonon rates are sampled at random, so the lifetime and share of a mode that is scattered mostly that way can be far off.", "It would be 3% higher without four-phonon scattering, the same with one isotope of each element, and the same by relaxation times. Tunnelling between modes gives 100% of it, or 2.0 W/(m K), which is left out of the shares of the heat above. In grains of 100 nm, whose walls scatter every phonon, it is 2.04 W/(m K), or 100% as much. That includes 2.0 W/(m K) of tunnelling, which was calculated again with the walls' scattering added to the modes' widths. Of the heat in those grains, tunnelling aside, half is carried below 294 cm⁻¹ and nine tenths below 865, and the lowest three branches carry 2%. With tunnelling, the conductivity within such a grain is 2.18 W/(m K) along a, 2.18 along b and 1.77 along c. Tunnelling isn't calculated again for the mean values without four-phonon scattering and with one isotope of each element, but is held at 2.0 W/(m K).", "By the fitted force constants, the lowest optical mode at Γ is 24 cm⁻¹, with 64% of its kinetic energy on O (35% on O2 and 16% on O4) and 33% on K (16% on K2 and 16% on K1); and the lowest mode of the waves that double the cell, at q = (0, 1/2, 1) ≡ (1/2, 1/2, 0), is 2 cm⁻¹, with 57% of its kinetic energy on O (25% on O2 and 21% on O4) and 40% on K (35% on K2). Under 40 cm⁻¹ the fit can be off by tens of cm⁻¹, and can hide a weak instability. A mode can be low because its atoms are heavy, so these shares needn't show which atom is held most loosely.", "At 600 K its phonons are strongly damped. Heat then also shifts their frequencies, which is left out, and can change the value by a third or more. The widths and the four-phonon share may be too high, and the conductivity too low, since the crystal has stiff bonds, with phonons up to 1265 cm⁻¹, and where such bonds swing, as in a molecular ion, this method can overstate four-phonon scattering.", "Its harmonic spectrum, by frozen waves, leaves it unsettled whether any mode is imaginary. The lowest came out at 9i cm⁻¹ at q = (0, 1/2, 1) ≡ (1/2, 1/2, 0)."]}, "run_times": {"this_property": ["Drawing of randomly displaced supercells: 4 s on 4 vCPUs (AMD EPYC).", "r²SCAN single point, 52 runs: from 12 s (114 atoms, 2 k-points) to 77 s (190 atoms, 4 k-points) on 16 vCPUs, summing to 22 min.", "r²SCAN DFPT permittivity and Born charges with their ground state (38 atoms, 3×3×3 k-mesh, further k-points of its own for the field's response): 24 s on 16 vCPUs (Intel Xeon).", "phono3py and FourPhonon, phonon Boltzmann transport with three-phonon scattering and randomly sampled four-phonon processes, after a fit of force constants to given forces (38 atoms, 135 three-phonon q-points): 9.9 min on 16 vCPUs (Intel Xeon).", "Together these used 8.6 vCPU-hours."]}}